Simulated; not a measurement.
{"formula": "Li3Cu3Ta2S8", "space_group": "I222", "property": "spin–orbit splittings at the band edges", "method": {"name": "r²SCAN with spin–orbit coupling", "program": "dft", "known_error": "In our tests on 11 semiconductors with no atom heavier than tellurium, r²SCAN's split-off energies were typically 5% under the measured ones (in Carrier and Wei, arXiv:cond-mat/0403409), while its gaps are usually too narrow, and its spin splittings have had only one test against measurement (Sakano et al., arXiv:1205.3005)."}, "notes": ["The bands, and so the gap, were made self-consistent with spin–orbit coupling, with no atom moved.", "Coordinates of k are in the reciprocal axes of the conventional cell.", "The remaining notes are on the crystal's structure and ground state.", "r²SCAN puts Cu's and Ag's filled d levels too high, so such a compound's gap is typically 0.6 to 1.1 eV too narrow, and can close."], "structure": {"cell": {"a": 5.611, "b": 5.789, "c": 21.663}, "sites": [["Li", "2a", 0, 0, 0], ["Li", "4i", 0, 0, 0.2411], ["Cu", "2d", 0, 0.5, 0], ["Cu", "4i", 0, 0, 0.3796], ["Ta", "4j", 0, 0.5, 0.1278], ["S", "8k", 0.2349, 0.2751, 0.935], ["S", "8k", 0.2438, 0.2238, 0.6843]], "relaxed_in": "r²SCAN", "starting_structure": "a calculated one from the Open Quantum Materials Database"}, "values": {"r²SCAN_gap_without_the_coupling_eV": 2.34, "r²SCAN_gap_with_the_coupling_eV": 2.3, "valence_top_at": "zone-boundary point k = (0.5, 0.5, 0)", "conduction_bottom_at": "near k = (0.42, 0, 1)", "valence_spin_splitting_meV": 0, "valence_spin_splitting_coefficient_α_eV_Å": "under 0.05", "conduction_spin_splitting_meV": 11}, "ground_state": {"method": "r²SCAN", "program": "dft", "energy_above_hull_meV_per_atom": 35, "magnetic_order": "none"}, "notes_on_the_results": {"notes": ["Without the coupling, neither edge is a threefold level that lies clear of the other bands, so no split-off energy is given.", "Spins at the valence edge: the band's two branches lie within 1 meV of each other. Near the zone-boundary point k = (0.5, 0.5, 0) they have no splitting that is linear in k, or one with a coefficient under 0.05 eV Å. The fit gives about 0.030, which is too small to be resolved here.", "Spins at the conduction edge: the band's two branches lie 11 meV apart. The edge lies 0.172 Å⁻¹ from the zone-boundary point k = (0.5, 0, 0.5), where time reversal makes them meet, and 14 meV lower than the band there. That is more than the splitting, so the edge has been moved by something else, and no linear coefficient describes it. Close to that point the band's branches part by 2αk, with α of 0.10 eV Å along [0 1 0], under 0.05 roughly along [1 0 0], and next to nothing at right angles to both, which doesn't count as the edge's.", "The remaining notes are on the crystal's structure and ground state.", "The crystal's relaxation began in space group C2 with 16 atoms in the primitive cell, and ended within 0.03 Å of the higher symmetry of space group I222."]}, "run_times": {"this_property": ["r²SCAN+SOC single point with band energies (16 atoms, 30 k-points, with a search for the band edges over many further k-points): 78 s on 16 vCPUs (Intel Xeon)."]}}